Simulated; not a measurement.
{"formula": "Ca2Ni4Ga3Sn", "space_group": "P-4m2", "property": "plasma frequency and Fermi velocity", "method": {"name": "r²SCAN", "program": "The DFT code and BoltzTraP2 26.3.1", "known_error": "In our tests on 28 metals, its plasma frequencies missed the measured ones by 13% in the median and were mostly too high, most of all in the magnets Fe and FeSn, at 1.7 and 2.6 times the measured."}, "notes": ["BoltzTraP2 interpolated the bands from 312 irreducible k-points. The sums over the Fermi surface are at 300 K, without spin–orbit coupling. The plasma frequency is Drude's, unscreened. All electrons are taken to have one mean free path λ, which isn't calculated. Correlations that make electrons heavier are left out."], "structure": {"cell": {"a": 4.203, "c": 9.74}, "sites": [["Ca", "2g", 0, 0.5, 0.2356], ["Ni", "1a", 0, 0, 0], ["Ni", "1b", 0.5, 0.5, 0], ["Ni", "2g", 0, 0.5, 0.6413], ["Ga", "1c", 0.5, 0.5, 0.5], ["Ga", "2g", 0, 0.5, 0.8849], ["Sn", "1d", 0, 0, 0.5]], "relaxed_in": "r²SCAN", "starting_structure": "a calculated one from the Alexandria database"}, "values": {"plasma_frequency_eV": 4.33, "rms_fermi_velocity_1e5_m_per_s": 4.85, "resistivity_times_mean_free_path_1e-16_ohm_m2": 13.4, "lowest_plasma_frequency_eV": 3.23, "highest_plasma_frequency_eV": 4.78, "resistivity_times_mean_free_path_along_best_axis_1e-16_ohm_m2": 10.8, "resistivity_times_mean_free_path_along_worst_axis_1e-16_ohm_m2": 25.7}, "ground_state": {"method": "r²SCAN", "program": "dft", "energy_above_hull_meV_per_atom": 87, "magnetic_order": "none"}, "notes_on_the_results": {"notes": ["The plasma frequency is 4.78 eV in the ab plane and 3.23 along c, with a root mean square of 4.33. On their own k-mesh, these sums have 0.52 states per eV and atom at the Fermi level.", "The resistivity times λ is 10.8 × 10⁻¹⁶ Ω m² in the ab plane and 25.7 along c, with a harmonic mean of 13.4."]}, "run_times": {"this_property": ["r²SCAN single point with band energies (10 atoms, 256 k-points, bands at 56 k-points): 29 s on 4 vCPUs (Intel Xeon).", "r²SCAN single point with band energies, 4 runs (10 atoms, 256 k-points): from 13 s (bands at 126 k-points) to 54 s (bands at 320 k-points) on 16 vCPUs, summing to 1.8 min.", "BoltzTraP2, band interpolation and Boltzmann transport, 3 runs (10 atoms, 10 bands): from 5 s (56 irreducible k-points) to 6 s (312 irreducible k-points) on 4 vCPUs (AMD EPYC), summing to 17 s.", "Together these used 31 vCPU-minutes."]}}